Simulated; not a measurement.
{"series": "Scattering at the faces of Co2Si (space group Pnma), flat and bare", "what_changes": "the face", "about": "These values are gathered from the members' own records, and the series may have further members that aren't given here. A pair of members is compared in the methods that have both. The methods disagree on it if two put it in opposite orders, each by more than any stated margin, and it's otherwise too close to tell if one is within that margin. Signs are counted likewise. A percentage is null where the mean size is within the margin. Agreement between methods doesn't show that they're right.", "quantities": [{"quantity": "drift_lost", "methods_and_checks": ["Plane-wave PAW DFT in the DFT code gave the probabilities with which the face reflects each Bloch state at the Fermi level of a half-infinite crystal into each other one. Boltzmann's equation then gave what that costs a current along the face, with the crystal's own band velocities and one mean free path for all states. Nothing is fitted. Each face is flat, and was relaxed in r²SCAN in its smallest repeat. All methods share those structures. Faces and their endings were chosen by their geometry, and not by their energies. drift_lost is 0 for a face that keeps every electron's velocity along it, and 1 for a diffuse one, and it passes 1 where electrons are turned back. One minus it is the specularity that gives a thick film the same resistivity under Fuchs' boundary condition on this crystal's own Fermi surface. That isn't the one that the free-electron formula would fit, nor the share that keeps its wavevector. The added resistivity times the thickness is for one such face on a film that is much thicker than the mean free path, and doesn't depend on that path. Both are means over the current's directions in the face, unless one is named. A point defect's cross-section is the rise in drift_lost over the flat bare face's, times the area for each defect. The atoms are frozen. Left out are roughness on scales beyond the cell, any conduction by surface states or by a covering layer itself, collisions while an electron lingers at the face, and a thin film's own quantised bands. This method missed its lab check. The main method differed from 14 measured rises in resistivity of thin single-crystal films, of 6 elemental metals, by a factor of 1.8 on average (all too low), with a guessed roughness or cover and the other face diffuse. In the one magnet it was over fourfold too low. It differed from 12 measured effects of covering or roughening a face by a factor of 2.0 on average, and on differences between one metal's covers did hardly better than predicting none. Nearly all of those measurements are from one laboratory. No compound has a firm check. Earlier calculations of scattering at faces missed too. For adsorbates in eight small cells, a cutoff of 570 eV, a thicker slab and a denser self-consistent mesh each moved drift_lost by at most 1.5%, four times the summed k-points by at most 3% (but one bare face's by 7%), and a deeper and finer relaxation by at most 6%. Cells 1.5 times as wide moved it by at most 3% for four rough faces and by +13% for an oxidised one, and raised four lone adsorbates' cross-sections by 0 to 23%. A smearing of 0.2 eV can itself change a face's reflections. Quantum wave packets, in tight-binding models fitted to DFT, were run on wide unrelaxed films 4 to 10 nm thick, with a lifetime of 15 fs. Their rise over the bulk's resistivity was the following multiple of this model's for the same finite film: 1.07 to 1.4 for rough Cu(111) and Cu(100), 1.4 to 1.6 for rough Rh(111), 1.6 to 2.4 for rough Mo(100), 0.8 to 0.9 for flat Cu(111), 1.2 to 1.3 for flat Rh(111), and 1.6 to 1.9 for flat Mo(100). On flat Cu(100) they gave a rise of 2 to 4%, where this model gives under 0.5%."], "members": [{"member": "Co2Si(001), ending in Co that lies 0.28 Å above the next layer, of Si"}, {"member": "Co2Si(001), ending in Si that lies 0.28 Å above the next layer, of Co"}, {"member": "Co2Si(100), ending in Co that lies 0.13 Å above the next layer, of Si"}, {"member": "Co2Si(100), ending in Co that lies 0.63 Å above the next layer, of Co (cut 1)"}, {"member": "Co2Si(010)"}]}, {"quantity": "one face's added resistivity times the film's thickness, in µΩ cm nm", "methods_and_checks": ["Plane-wave PAW DFT in the DFT code gave the probabilities with which the face reflects each Bloch state at the Fermi level of a half-infinite crystal into each other one. Boltzmann's equation then gave what that costs a current along the face, with the crystal's own band velocities and one mean free path for all states. Nothing is fitted. Each face is flat, and was relaxed in r²SCAN in its smallest repeat. All methods share those structures. Faces and their endings were chosen by their geometry, and not by their energies. drift_lost is 0 for a face that keeps every electron's velocity along it, and 1 for a diffuse one, and it passes 1 where electrons are turned back. One minus it is the specularity that gives a thick film the same resistivity under Fuchs' boundary condition on this crystal's own Fermi surface. That isn't the one that the free-electron formula would fit, nor the share that keeps its wavevector. The added resistivity times the thickness is for one such face on a film that is much thicker than the mean free path, and doesn't depend on that path. Both are means over the current's directions in the face, unless one is named. A point defect's cross-section is the rise in drift_lost over the flat bare face's, times the area for each defect. The atoms are frozen. Left out are roughness on scales beyond the cell, any conduction by surface states or by a covering layer itself, collisions while an electron lingers at the face, and a thin film's own quantised bands. This method missed its lab check. The main method differed from 14 measured rises in resistivity of thin single-crystal films, of 6 elemental metals, by a factor of 1.8 on average (all too low), with a guessed roughness or cover and the other face diffuse. In the one magnet it was over fourfold too low. It differed from 12 measured effects of covering or roughening a face by a factor of 2.0 on average, and on differences between one metal's covers did hardly better than predicting none. Nearly all of those measurements are from one laboratory. No compound has a firm check. Earlier calculations of scattering at faces missed too. For adsorbates in eight small cells, a cutoff of 570 eV, a thicker slab and a denser self-consistent mesh each moved drift_lost by at most 1.5%, four times the summed k-points by at most 3% (but one bare face's by 7%), and a deeper and finer relaxation by at most 6%. Cells 1.5 times as wide moved it by at most 3% for four rough faces and by +13% for an oxidised one, and raised four lone adsorbates' cross-sections by 0 to 23%. A smearing of 0.2 eV can itself change a face's reflections. Quantum wave packets, in tight-binding models fitted to DFT, were run on wide unrelaxed films 4 to 10 nm thick, with a lifetime of 15 fs. Their rise over the bulk's resistivity was the following multiple of this model's for the same finite film: 1.07 to 1.4 for rough Cu(111) and Cu(100), 1.4 to 1.6 for rough Rh(111), 1.6 to 2.4 for rough Mo(100), 0.8 to 0.9 for flat Cu(111), 1.2 to 1.3 for flat Rh(111), and 1.6 to 1.9 for flat Mo(100). On flat Cu(100) they gave a rise of 2 to 4%, where this model gives under 0.5%."], "members": [{"member": "Co2Si(001), ending in Co that lies 0.28 Å above the next layer, of Si"}, {"member": "Co2Si(001), ending in Si that lies 0.28 Å above the next layer, of Co"}, {"member": "Co2Si(100), ending in Co that lies 0.13 Å above the next layer, of Si"}, {"member": "Co2Si(100), ending in Co that lies 0.63 Å above the next layer, of Co (cut 1)"}, {"member": "Co2Si(010)"}]}]}